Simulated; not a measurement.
{"formula": "RbSn2Br5", "space_group": "I4/mcm", "property": "surface energy and band edges", "of": {"face": "(1 0 1)", "termination": "half a plane of Br, with Br at 0.18 Å and Sn at 1.29 Å beneath it as cut"}, "method": {"name": "r²SCAN+rVV10 on a slab, with HSE06 for the band edges that are marked so", "program": "dft", "known_error": "In our tests on ten faces, ionisation energies were on average 0.4 eV off in HSE06 and 0.8 in r²SCAN, and up to 1.1 and 1.7 too low (MgO), and seven faces' affinities 0.3 and 0.4 eV off on average, and up to 0.9 and 1.2; the surface energy is untested."}, "notes": ["The cut leaves half of one plane on each side, and a face that ends in a whole plane can have very different values.", "The cut breaks 7.1 Rb–Br (3.55 to 3.65 Å) and 2.8 Sn–Br (3.07 Å) bonds per nm², besides 5.7 Sn–Br (3.46 Å) contacts, for the two new faces together.", "The slab is bare and stoichiometric. A learned potential (PET-OMat) chose its cut and starting positions, from which r²SCAN+rVV10 relaxed it, with its middle held. A reconstruction may have been missed.", "The values leave out spin–orbit coupling.", "The remaining notes are on the crystal's structure and ground state.", "The gap of a halide in r²SCAN+rVV10 is typically 25 to 35% too narrow, by our tests."], "values": {"surface_energy_J_per_m2": 0.22, "ionisation_energy_eV": 6.39, "electron_affinity_eV": 3.84, "ionisation_energy_hse06_eV": 6.68, "electron_affinity_hse06_eV": 3.66, "gap_at_face_eV": 2.54, "tensile_surface_stress_averaged_over_directions_N_per_m": 0.1, "outer_atoms_move_out_from_slab_middle_A": {"Br": 0.06}}, "structure": {"cell": {"a": 8.355, "c": 14.604}, "sites": [["Rb", "4a", 0, 0, 0.25], ["Sn", "8h", 0.1777, 0.6777, 0], ["Br", "4c", 0, 0, 0], ["Br", "16l", 0.1605, 0.6605, 0.364]], "relaxed_in": "r²SCAN+rVV10", "starting_structure": "a calculated one from the Materials Project", "slab": {"atoms": 96, "thickness_A": 21.8, "surface_cell": {"a": 9.39, "b": 15.09, "gamma": 97.5}}}, "ground_state": {"method": "r²SCAN+rVV10", "program": "dft", "energy_above_hull_meV_per_atom": 0, "magnetic_order": "none"}, "run_times": {"this_property": ["The learned potential PET-OMat, first guess at the structure, which DFT may not use (16 atoms): 7 s on 4 vCPUs (AMD EPYC).", "The learned potential PET-OMat, screening and relaxations of candidate slabs, 3 runs (at most 128 atoms): from 74 s (1 face) to 11 min (13 faces) on 16 vCPUs, summing to 14 min.", "r²SCAN+rVV10 relaxation in a fixed cell, 8 runs (cell with vacuum): from 18 s (32 atoms, 4 k-points, 5 steps) to 2.0 min (96 atoms, 4 k-points, 5 steps) on 16 vCPUs, summing to 6.4 min.", "r²SCAN+rVV10 single point, 11 runs: from 14 s (32 atoms, 24 k-points) to 62 s (96 atoms, 6 k-points, cell with vacuum) on 16 vCPUs (AMD EPYC), summing to 5.2 min.", "r²SCAN+rVV10 single point, 4 runs: from 17 s (16 atoms, 36 k-points) to 39 s (32 atoms, 4 k-points, cell with vacuum) on 4 vCPUs, summing to 1.8 min.", "r²SCAN+rVV10 single point with band energies, 4 runs (cell with vacuum): from 32 s (48 atoms, 9 k-points, bands at 11 k-points) to 2.3 min (96 atoms, 6 k-points, bands at 14 k-points) on 16 vCPUs (AMD EPYC), summing to 5.1 min.", "r²SCAN+rVV10 single point with band energies (16 atoms, 16 k-points, bands at 1 k-point): 12 s on 4 vCPUs (AMD EPYC).", "HSE06 single point with band energies (16 atoms, 16 k-points, bands at 2 k-points): 23 s on 16 vCPUs (AMD EPYC).", "HSE06 single point, 4 runs (cell with vacuum): from 42 s (32 atoms, 4 k-points) to 2.3 min (64 atoms, 2 k-points) on 16 vCPUs (AMD EPYC), summing to 6.0 min.", "Together these used 9.9 vCPU-hours.", "These runs were for 4 cuts of its faces together."]}}